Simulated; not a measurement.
{"formula": "HfI4", "space_group": "C2/c", "property": "dielectric response", "method": {"name": "r²SCAN perturbation theory for the field, and r²SCAN+rVV10 finite displacements for the vibrations, at 0 K", "program": "dft", "known_error": "In our tests against measurements, in r²SCAN, electronic permittivities under 5, in transition metals' compounds, were typically 10% off (4 crystals), and static ones under 20 were 4% off (85, mostly measured at room temperature)."}, "notes": ["The indices and the reflectance, at normal incidence, hold well below the gap and above the vibrations, and the polarisability is by Clausius and Mossotti's relation. A single permittivity is a mean over directions, and the single index and the reflectance follow from the mean electronic permittivity. The principal indices are listed lowest first, and the birefringence is their spread.", "Tensors have x along a and y in the plane of a and b, and a Born tensor is that of the atom at its site's listed position, with a row for each direction of the field. An element's sites are numbered in the structure's order.", "The listed frequencies are harmonic, at Γ and transverse, with each degenerate set given once. Stability away from Γ wasn't calculated.", "The values leave out spin–orbit coupling.", "The remaining notes are on the crystal's structure and ground state.", "The gap of a halide in r²SCAN+rVV10 is typically 25 to 35% too narrow, by our tests.", "With spin–orbit coupling a gap in r²SCAN+rVV10 is usually too narrow, so it needn't be nearer the real one than the gap without."], "caution": "The crystal's structure or ground state is in some doubt; see the notes after the results.", "structure": {"cell": {"a": 11.801, "b": 11.813, "c": 12.918, "beta": 116.36}, "sites": [["Hf", "8f", 0.0772, 0.1385, 0.1248], ["I", "8f", 0.0535, 0.3658, 0.115], ["I", "8f", 0.0633, 0.1161, 0.6201], ["I", "8f", 0.1742, 0.1172, 0.37], ["I", "8f", 0.1898, 0.3759, 0.8645]], "relaxed_in": "r²SCAN+rVV10", "starting_structure": "a measured one from the Crystallography Open Database"}, "values": {"static_permittivity": 6.96, "electronic_permittivity": 4.76, "ionic_permittivity": 2.2, "refractive_index": 2.18, "principal_refractive_indices": [2.121, 2.176, 2.246], "birefringence": 0.124, "reflectance_below_the_gap": 0.138, "electronic_polarisability_Å3_per_formula_unit": 26.8, "static_permittivity_tensor": [[6.63, 0, -1.62], [0, 6.32, 0], [-1.62, 0, 7.93]], "electronic_permittivity_tensor": [[4.76, 0, -0.27], [0, 4.74, 0], [-0.27, 0, 4.78]], "born_charges_e": [{"site": "Hf", "mean": 4.1, "tensor": [[4.09, -0.11, -0.68], [-0.26, 4.02, 0.47], [-0.6, 0.59, 4.2]]}, {"site": "I1", "mean": -0.96, "tensor": [[-0.32, 0.03, 0.06], [0.17, -2.18, 0.07], [0.04, 0.01, -0.38]]}, {"site": "I2", "mean": -1.09, "tensor": [[-0.23, -0.02, 0.1], [0.08, -1.29, 0.49], [-0.01, 0.6, -1.73]]}, {"site": "I3", "mean": -1.08, "tensor": [[-1.32, 0.05, 0.58], [-0.01, -0.22, 0.07], [0.59, 0.09, -1.7]]}, {"site": "I4", "mean": -0.98, "tensor": [[-2.22, 0.13, -0.06], [0.07, -0.32, -0.06], [-0.02, -0.14, -0.39]]}], "infrared_active_frequencies_cm-1": [29, 32, 34, 40, 47, 50, 51, 53, 59, 60, 72, 72, 74, 76, 79, 97, 103, 112, 113, 134, 137, 146, 156, 176, 184, 187, 188], "permittivity_that_each_adds": [0.01, 0.01, 0.0, 0.0, 0.0, 0.16, 0.01, 0.18, 0.0, 0.0, 0.13, 0.07, 0.0, 0.16, 0.01, 0.19, 0.03, 0.03, 0.02, 0.06, 0.06, 0.49, 0.05, 0.13, 0.24, 0.0, 0.14], "other_optical_frequencies_cm-1": [26, 31, 35, 39, 45, 47, 48, 50, 51, 53, 57, 58, 61, 69, 73, 76, 78, 79, 101, 102, 109, 112, 133, 134, 154, 156, 184, 185, 186, 187], "highest_polar_longitudinal_frequency_cm-1": 201}, "ground_state": {"method": "r²SCAN+rVV10", "program": "dft", "energy_above_hull_meV_per_atom": 0, "magnetic_order": "none"}, "notes_on_the_results": {"notes": ["Of the 2.20 that the ions add to the mean permittivity, 0.49 comes from the vibration at 146 cm⁻¹ (kinetic energy 53% I and 47% Hf), 0.24 from that at 184 cm⁻¹ (53% I and 47% Hf) and 0.19 from that at 97 cm⁻¹ (95% I). The lowest vibration that adds 0.1 or more is at 50 cm⁻¹ (91% I), and adds 0.16. The polar vibrations' mean frequency, weighted by what each adds and taken over inverse squares, is 89 cm⁻¹. That leaves out those under 50 cm⁻¹, which together add only 0.03.", "The lowest optical vibration's kinetic energy is 89% I and 11% Hf, and the highest one's 52% Hf and 48% I.", "The structure's symmetry forbids piezoelectricity.", "The remaining notes are on the crystal's structure and ground state.", "The ground state's band edges weren't searched for again with spin–orbit coupling, so its gap with that may be too wide."]}, "run_times": {"this_property": ["r²SCAN+rVV10 finite-difference Γ-point phonons with their ground state (20 atoms, 24 k-points): 12 min on 16 vCPUs (Intel Xeon).", "r²SCAN DFPT permittivity and Born charges with their ground state (20 atoms, 24 k-points, further k-points of its own for the field's response): 66 s on 16 vCPUs (Intel Xeon).", "Together these used 3.5 vCPU-hours."]}}